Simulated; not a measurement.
{"formula": "Sr5Pd2Ag2", "space_group": "Cmce", "property": "relaxed structure and formation energy", "method": {"name": "r²SCAN", "program": "dft", "known_error": "On alloys and other crystals with few anions or none in our tests, it missed measured formation enthalpies by 0.05 eV per atom and volumes by 1.5% on average. Its competing phases and elements may have used any of our builds. Put on one zero, their energies agreed within 0.13 meV per atom in nine of ten, but about one magnetic run in fifty ended in another state."}, "notes": ["A learned potential took the relaxation's first steps, and DFT finished it. No distortion of lower symmetry was looked for, except any that an order of spins or orbitals brings, so the crystal may be unstable against one.", "The hull is built from a list of measured and predicted phases of these elements, in the same method. Most of those were relaxed by a learned potential and then loosely by DFT, which in a few left the potential's cell as it was.", "In our tests the cohesive energies of 22 transition metals missed by 0.4 eV per atom on average, and a compound carries its elements' errors in proportion.", "The states at the Fermi level are averaged over about 0.1 eV.", "A label such as Sr1 counts that element's sites, in the structure's order.", "The formation energy is relative to fcc Sr (ferromagnetic in r²SCAN, unlike the real metal; the moments lower that metal by about 8 meV per Sr atom), fcc Pd (ferromagnetic in r²SCAN, unlike the real metal; the moments lower that metal by about 10 meV per Pd atom) and fcc Ag.", "Our list of phases has no other structure of this formula, so none was compared."], "structure": {"cell": {"a": 16.375, "b": 8.293, "c": 8.278}, "sites": [["Sr", "4a", 0, 0, 0], ["Sr", "16g", 0.1313, 0.1706, 0.333], ["Pd", "8f", 0, 0.1197, 0.6202], ["Ag", "8d", 0.205, 0, 0]], "relaxed_in": "r²SCAN", "before_relaxation": {"source": "a calculated one from the Alexandria database", "space_group": "Cmce", "cell": {"a": 16.501, "b": 8.346, "c": 8.329}, "sites": [["Sr", "4a", 0, 0, 0], ["Sr", "16g", 0.1304, 0.1702, 0.3333], ["Pd", "8f", 0, 0.1213, 0.6219], ["Ag", "8d", 0.2051, 0, 0]]}}, "values": {"formation_energy_eV_per_atom": -0.382, "energy_above_hull_meV_per_atom": 45, "cohesive_energy_eV_per_atom": 2.93, "band_gap_eV": 0.0, "states_at_fermi_level_per_eV_per_atom": 0.54, "unenhanced_sommerfeld_coefficient_mJ_per_K2_per_mol_of_atoms": 1.27, "density_g_per_cm3": 5.12, "volume_Å3_per_atom": 31.23, "magnetic_order": "none", "dimensions_of_bonding": 3, "is_polar": false, "nearest_neighbours_Å": {"Pd–Pd": 2.81, "Sr–Pd": 3.23, "Sr–Ag": 3.29}, "neighbours": {"Sr1": "4 Pd (2 at 3.30 and 2 at 3.31 Å), 2 Ag at 3.36 Å and 8 Sr (4 at 3.74 and 4 at 3.77 Å)", "Sr2": "3 Pd (1 at 3.23, 1 at 3.25 and 1 at 3.28 Å), 3 Ag (1 at 3.29 and 2 at 3.33 Å) and 4 Sr at 3.74 to 4.12 Å", "Pd": "1 Pd at 2.81 Å and 8 Sr at 3.23 to 3.31 Å", "Ag": "7 Sr (2 at 3.29, 4 at 3.33 and 1 at 3.36 Å)"}, "lowest_mixture_of_other_formulas": [{"formula": "Sr3Pd2", "space_group": "R-3", "share_of_atoms": 0.556, "formation_energy_eV_per_atom": -0.538, "structure_is_by_analogy": true}, {"formula": "SrAg", "space_group": "Pnma", "share_of_atoms": 0.444, "formation_energy_eV_per_atom": -0.289, "structure_is_from": "the Materials Project"}], "energy_above_that_mixture_meV_per_atom": 45}, "notes_on_the_results": {"notes": ["No lower state came from starting with parallel spins."]}, "run_times": {"relaxation_and_ground_state": ["The learned potential PET-MAD, first guess at the structure, which DFT may not use (18 atoms): 14 s on 4 vCPUs (AMD EPYC).", "r²SCAN single point, 2 runs (18 atoms): 32 s (72 k-points, light settings) and 53 s (16 k-points, spin-polarised) on 4 vCPUs (Intel Xeon).", "r²SCAN single point, 3 runs (18 atoms): from 19 s (72 k-points, spin-polarised, light settings) to 28 s (144 k-points) on 16 vCPUs (Intel Xeon), summing to 68 s.", "r²SCAN relaxation (18 atoms, 90 k-points, 5 steps): 33 s on 16 vCPUs (Intel Xeon).", "r²SCAN single point with band energies (18 atoms, 90 k-points, bands at 91 k-points): 52 s on 16 vCPUs (Intel Xeon).", "Together these used 47 vCPU-minutes."]}}